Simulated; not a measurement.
{"formula": "CaFe5Si3", "space_group": "Cmcm", "property": "relaxed structure and formation energy", "method": {"name": "r²SCAN", "program": "dft", "known_error": "On magnetic metals in our tests, it missed measured formation enthalpies by 0.08 eV per atom and volumes by 2% on average. Its competing phases and elements may have used any of our builds. Put on one zero, their energies agreed within 0.13 meV per atom in nine of ten, but about one magnetic run in fifty ended in another state."}, "notes": ["The hull is built from a list of measured and predicted phases of these elements, in the same method. Most of those were relaxed by a learned potential and then loosely by DFT, which in a few left the potential's cell as it was.", "In our tests the cohesive energies of 22 transition metals missed by 0.4 eV per atom on average, and a compound carries its elements' errors in proportion.", "The states at the Fermi level are averaged over about 0.1 eV.", "A label such as Fe1 counts that element's sites, in the structure's order.", "The formation energy is relative to fcc Ca, ferromagnetic bcc Fe and diamond Si.", "Our list of phases has no other structure of this formula, so none was compared.", "r²SCAN puts the magnetic metals Cr, Fe and Co too low in energy beside many of their compounds, so one that has been made can seem unstable, most of all where that element is among its competing phases. In our tests, the formation energies of CoSb, Co₂P, Zr₂Co, HfCo₂, FeGe, FeSi and Cr₃Si lay about 0.1 to 0.2 eV per atom above measured ones, but those of Pt's alloys with Cr or Fe (CrPt₃, FePt, FePt₃ and Fe₃Pt) lay about as far below.", "r²SCAN can give a metal moments that are too large, or that the real one lacks, and can choose the wrong order."], "values": {"formation_energy_eV_per_atom": -0.243, "energy_above_hull_meV_per_atom": 68, "cohesive_energy_eV_per_atom": 4.62, "band_gap_eV": 0.0, "states_at_fermi_level_per_eV_per_atom": 0.49, "unenhanced_sommerfeld_coefficient_mJ_per_K2_per_mol_of_atoms": 1.16, "density_g_per_cm3": 5.12, "volume_Å3_per_atom": 14.55, "magnetic_order": "ferromagnetic", "kind_of_order_is_decided_in_this_method": true, "net_moment_μB_per_formula_unit": 11.35, "dimensions_of_bonding": 3, "is_polar": false, "nearest_neighbours_Å": {"Fe–Si": 2.31, "Ca–Si": 2.98}, "neighbours": {"Ca": "7 Si (4 at 2.98, 2 at 3.19 and 1 at 3.52 Å), 14 Fe at 3.41 to 3.69 Å and 2 Ca at 3.65 Å", "Fe1": "4 Si at 2.43 Å and 6 Fe (2 at 2.45 and 4 at 2.56 Å)", "Fe2": "4 Si (1 at 2.31, 1 at 2.39 and 2 at 2.40 Å), 5 Fe (1 at 2.45, 2 at 2.65 and 2 at 2.68 Å) and 2 Ca at 3.41 Å", "Fe3": "4 Si (2 at 2.38, 1 at 2.40 and 1 at 2.41 Å), 5 Fe (1 at 2.55, 2 at 2.56 and 2 at 2.65 Å) and 2 Ca at 3.48 Å", "Si1": "6 Fe (4 at 2.38 and 2 at 2.39 Å) and 3 Ca (2 at 3.19 and 1 at 3.52 Å) [2 more Fe at 3.31 Å]", "Si2": "7 Fe at 2.31 to 2.43 Å and 2 Ca at 2.98 Å"}, "shortest_distances_of_other_pairs_Å": {"Si–Si": 3.2}, "lowest_mixture_of_other_formulas": [{"formula": "Fe3Si", "space_group": "Pm-3n", "share_of_atoms": 0.667, "formation_energy_eV_per_atom": -0.217, "structure_is_from": "our own calculations"}, {"formula": "CaSi", "space_group": "Cmcm", "share_of_atoms": 0.222, "formation_energy_eV_per_atom": -0.609, "structure_is_from": "the Materials Project"}, {"formula": "FeSi", "space_group": "P2_13", "share_of_atoms": 0.111, "formation_energy_eV_per_atom": -0.276, "structure_is_from": "the Materials Project"}], "energy_above_that_mixture_meV_per_atom": 68}, "structure": {"cell": {"a": 3.649, "b": 12.273, "c": 11.697}, "sites": [["Ca", "4c", 0, 0.1608, 0.25], ["Fe", "4a", 0, 0, 0], ["Fe", "8f", 0, 0.1918, 0.5578], ["Fe", "8f", 0, 0.4427, 0.141], ["Si", "4c", 0, 0.8736, 0.25], ["Si", "8f", 0, 0.3796, 0.5529]], "relaxed_in": "r²SCAN", "before_relaxation": {"source": "a calculated one from the Alexandria database", "space_group": "Cmcm", "cell": {"a": 3.686, "b": 12.135, "c": 11.497}, "sites": [["Ca", "4c", 0, 0.1664, 0.25], ["Fe", "4a", 0, 0, 0], ["Fe", "8f", 0, 0.1899, 0.5579], ["Fe", "8f", 0, 0.4484, 0.1421], ["Si", "4c", 0, 0.8827, 0.25], ["Si", "8f", 0, 0.3782, 0.5511]]}}, "notes_on_the_results": {"notes": ["DFT reaches this structure both by itself and after a learned potential has taken the relaxation's first steps. No distortion of lower symmetry was looked for, except any that an order of spins or orbitals brings, so the crystal may be unstable against one.", "The Fe₃Si in the mixture lies 15 meV per atom below a measured form, which is in space group Fm-3m (COD 9015475)."]}, "run_times": {"relaxation_and_ground_state": ["The learned potential PET-OMat, first guess at the structure, which DFT may not use (18 atoms): 12 s on 4 vCPUs (AMD EPYC).", "r²SCAN single point, 3 runs (18 atoms): from 22 s (180 k-points, light settings) to 57 s (48 k-points, spin-polarised) on 4 vCPUs, summing to 1.7 min.", "r²SCAN single point, 36 runs (spin-polarised): from 10 s (18 atoms, 108 k-points, light settings) to 50 s (72 atoms, 45 k-points, light settings) on 16 vCPUs (AMD EPYC), summing to 11 min.", "r²SCAN relaxation, 7 runs (spin-polarised): from 14 s (18 atoms, 80 k-points, 5 steps) to 2.3 min (72 atoms, 54 k-points, 8 steps) on 16 vCPUs (AMD EPYC), summing to 6.4 min.", "r²SCAN single point with band energies (18 atoms, 324 k-points, bands at 147 k-points, spin-polarised): 57 s on 16 vCPUs (AMD EPYC).", "Together these used 5.0 vCPU-hours."]}}